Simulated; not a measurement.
{"material": "amorphous B₃₉Al₃₅Si₂₆ oxide", "family": "silicate glasses and oxynitrides", "design": {"base": "Si", "second": "Al", "second_percent": 35, "third": "B", "third_percent": 39, "fourth": null, "fourth_percent": 0, "nitrogen": 0}, "nominal_atomic_percent": {"Al": 13.31, "B": 14.83, "O": 61.98, "Si": 9.89}, "method": "One cell of this glass, which learned potentials quenched from the melt and DFT then relaxed. One cell's values scatter about the glass's. Springs kept the hot anions from pairing. So fast a quench leaves more disorder than a real glass has, and the composition may really crystallise or unmix. VASP then calculated the cells in r²SCAN+rVV10 at one k-point, without spin. A cell counts as relaxed if no force is over 0.15 eV/Å. A learned potential proposes how the ions follow a strain or a field, and directions in which it slides are pinned. That can leave one cell's modulus a fifth too high. The moduli are Voigt's averages, an upper bound. Neighbours are counted within 1.32 times the cation's usual distance to its three nearest anions, and their means are over the cations. The mean bond length averages each kind of bond's median. The formation energy is from the elements' crystals and molecules, whose runs had their own cutoff and k-meshes, with no correction. The electrons' responses are plain r²SCAN's. The spectrum is of independent electrons on a finer mesh, with the empty bands raised by HSE06's shift. Tauc's line is fitted where α is 30,000 to 200,000 per cm, and no gap is given where it ends well below the cells' lowest transitions. The index is at 633 nm, from ε∞ in a finite field, with that spectrum's dispersion.", "check_against_measurements": {"summary": "Against measurements on dense films and bulk glasses of oxides and oxynitrides, this method's mean error, and its root-mean-square error in a change, were: density 1% low and 5% (45 cases); Young's modulus 18% low and 21% (29 cases); index 1% high and 3% (34 cases); dielectric constant κ 3% low and 37% (76 cases); Tauc gap 13% low and 23% (31 cases, and 1 with no value). Over amorphous materials of all sorts, they were 1% high and 2% for 50 bond lengths, and 1% high and 13% for 53 coordination numbers. No formation energy or thermal conductivity was compared.", "properties": {"density": {"bar": "met", "least_change_taken_as_resolved": "12%"}, "Young's modulus": {"bar": "missed, with an error in a change of 21% (23% among films), against a bar of 11% and 64% for predicting no change", "least_change_taken_as_resolved": "26%"}, "refractive index": {"bar": "missed, with an error in a change of 4.1% among films, against a bar of 3.5% and 19% for predicting no change", "least_change_taken_as_resolved": "7%"}, "dielectric constant κ": {"bar": "missed, with an error in a change of 37% (45% among films), against a bar of 15% and 90% for predicting no change", "least_change_taken_as_resolved": "57%"}, "Tauc gap": {"bar": "missed, with an error in a change of 23%, against a bar of 9% and 39% for predicting no change", "least_change_taken_as_resolved": "26%"}, "mean bond length": {"bar": "missed, with an error in a change of 2.7% among films, against a bar of 2% and 22% for predicting no change", "least_change_taken_as_resolved": "4%"}, "mean coordination number": {"bar": "missed, with an error in a change of 13% (15% among films), against a bar of 10% and 69% for predicting no change", "least_change_taken_as_resolved": "17%"}}}, "atoms_in_the_cell": {"Al": 13, "B": 15, "O": 62, "Si": 10}, "density_g_per_cm3": 2.141, "youngs_modulus_gpa": 55.635, "mean_coordination": 3.711, "mean_bond_length_angstrom": 1.596, "formation_energy_ev_per_atom": -2.836, "bulk_modulus_gpa": 42.354, "shear_modulus_gpa": 21.714, "failures": [], "structure_from_the_learned_potential": {"cubic_cell_side_angstrom": 11.149, "positions_angstrom": {"Al": [[10.785, 2.836, 6.662], [8.028, 5.581, 10.887], [3.168, 5.683, 1.858], [1.56, 2.144, 8.939], [10.291, 10.126, 0.428], [10.543, 6.546, 10.715], [9.864, 3.586, 0.856], [4.626, 1.962, 4.51], [9.693, 10.691, 5.775], [1.357, 4.186, 10.733], [2.565, 8.884, 2.566], [4.892, 0.158, 7.188], [5.539, 9.361, 9.462]], "B": [[10.79, 9.621, 3.322], [7.08, 0.018, 5.282], [2.553, 9.951, 10.934], [6.341, 0.72, 3.028], [8.701, 6.319, 8.26], [0.956, 8.216, 10.299], [1.521, 4.632, 7.663], [7.297, 2.865, 10.632], [3.481, 10.638, 4.606], [11.034, 0.669, 7.156], [0.236, 1.436, 0.112], [5.284, 3.054, 6.671], [7.305, 9.741, 7.283], [3.567, 9.32, 6.941], [8.542, 7.958, 6.493]], "O": [[10.2, 9.677, 4.511], [6.936, 0.177, 1.958], [10.83, 1.235, 5.872], [4.907, 7.802, 9.802], [5.032, 1.651, 6.255], [6.507, 10.618, 6.525], [8.487, 9.362, 6.603], [3.454, 9.525, 3.868], [3.397, 0.767, 4.218], [7.298, 1.584, 10.965], [10.849, 8.502, 10.914], [7.788, 7.46, 5.508], [6.454, 3.484, 9.758], [8.123, 6.391, 3.18], [1.905, 9.151, 10.007], [3.651, 6.09, 5.569], [3.89, 4.859, 3.193], [1.962, 5.904, 7.557], [4.618, 3.626, 5.297], [0.937, 3.965, 6.639], [10.44, 1.993, 0.889], [1.177, 2.325, 10.65], [6.256, 11.076, 4.227], [0.132, 1.699, 8.065], [2.78, 8.266, 6.734], [10.658, 10.573, 7.3], [8.3, 0.504, 5.344], [1.155, 6.853, 5.213], [4.043, 2.511, 10.202], [7.773, 5.42, 7.849], [9.234, 7.284, 7.452], [6.505, 6.164, 11.082], [0.891, 8.852, 3.376], [10.76, 6.59, 3.062], [4.372, 9.646, 7.977], [5.959, 5.834, 4.564], [10.827, 4.705, 10.953], [8.304, 4.893, 5.322], [4.598, 3.533, 7.81], [9.644, 4.305, 2.411], [1.656, 3.967, 8.902], [9.273, 3.388, 7.166], [3.393, 10.985, 10.573], [0.31, 0.14, 10.952], [5.734, 1.918, 3.159], [9.239, 6.388, 0.874], [9.101, 6.268, 9.581], [8.665, 10.496, 0.062], [2.475, 9.623, 1.084], [10.415, 10.062, 2.155], [4.16, 6.719, 0.929], [6.971, 9.207, 8.415], [2.18, 4.668, 0.945], [2.28, 7.056, 2.759], [3.666, 10.429, 6.035], [8.27, 3.797, 11.144], [6.665, 3.319, 6.655], [4.407, 5.149, 9.915], [2.812, 1.122, 8.398], [5.305, 0.631, 8.826], [1.004, 6.874, 10.063], [6.09, 10.254, 10.856]], "Si": [[7.972, 4.196, 6.757], [2.395, 6.773, 6.274], [7.242, 0.002, 0.352], [4.973, 6.504, 10.716], [4.515, 5.124, 4.612], [7.517, 6.113, 4.637], [4.877, 3.701, 9.403], [9.449, 5.878, 2.441], [3.934, 0.988, 9.585], [0.925, 7.224, 3.678]]}}, "structure_relaxed_by_dft": {"cubic_cell_side_angstrom": 11.147, "positions_angstrom": {"Al": [[10.795, 2.822, 6.665], [8.026, 5.591, 10.865], [3.16, 5.677, 1.869], [1.562, 2.146, 8.95], [10.28, 10.107, 0.415], [10.54, 6.553, 10.715], [9.842, 3.586, 0.852], [4.633, 1.973, 4.511], [9.715, 10.698, 5.778], [1.347, 4.19, 10.739], [2.573, 8.864, 2.563], [4.912, 0.161, 7.185], [5.546, 9.328, 9.45]], "B": [[10.774, 9.612, 3.312], [7.094, 0.022, 5.29], [2.564, 9.936, 10.925], [6.35, 0.723, 3.019], [8.728, 6.319, 8.246], [0.972, 8.201, 10.296], [1.518, 4.633, 7.672], [7.29, 2.869, 10.614], [3.496, 10.63, 4.603], [11.048, 0.65, 7.18], [0.231, 1.431, 0.124], [5.282, 3.064, 6.67], [7.313, 9.721, 7.276], [3.575, 9.322, 6.951], [8.575, 7.963, 6.495]], "O": [[10.211, 9.672, 4.516], [6.926, 0.171, 1.938], [10.827, 1.218, 5.885], [4.868, 7.799, 9.803], [5.041, 1.653, 6.254], [6.518, 10.613, 6.531], [8.513, 9.368, 6.611], [3.46, 9.514, 3.864], [3.411, 0.768, 4.223], [7.293, 1.589, 10.956], [10.849, 8.49, 10.901], [7.795, 7.467, 5.527], [6.44, 3.487, 9.746], [8.099, 6.416, 3.182], [1.912, 9.143, 9.991], [3.615, 6.081, 5.578], [3.892, 4.862, 3.201], [1.928, 5.918, 7.567], [4.626, 3.635, 5.301], [0.957, 3.943, 6.648], [10.423, 1.995, 0.89], [1.168, 2.331, 10.658], [6.28, 11.077, 4.224], [0.135, 1.697, 8.077], [2.778, 8.272, 6.747], [10.694, 10.542, 7.31], [8.315, 0.512, 5.372], [1.129, 6.876, 5.22], [4.032, 2.513, 10.204], [7.787, 5.429, 7.839], [9.282, 7.275, 7.437], [6.501, 6.174, 11.054], [0.889, 8.85, 3.35], [10.736, 6.594, 3.068], [4.379, 9.654, 7.991], [5.936, 5.874, 4.597], [10.817, 4.707, 10.961], [8.289, 4.896, 5.304], [4.583, 3.544, 7.806], [9.597, 4.318, 2.397], [1.655, 3.971, 8.918], [9.287, 3.399, 7.152], [3.392, 10.983, 10.569], [0.319, 0.129, 10.975], [5.747, 1.928, 3.164], [9.223, 6.4, 0.867], [9.114, 6.271, 9.573], [8.666, 10.509, 0.026], [2.488, 9.585, 1.073], [10.375, 10.028, 2.141], [4.16, 6.708, 0.943], [6.964, 9.154, 8.393], [2.173, 4.66, 0.959], [2.268, 7.039, 2.76], [3.695, 10.418, 6.033], [8.265, 3.807, 11.119], [6.666, 3.33, 6.671], [4.388, 5.148, 9.918], [2.809, 1.123, 8.394], [5.309, 0.659, 8.816], [1.025, 6.849, 10.088], [6.086, 10.254, 10.823]], "Si": [[7.977, 4.199, 6.748], [2.371, 6.786, 6.284], [7.238, 0.004, 0.334], [4.957, 6.499, 10.714], [4.504, 5.135, 4.625], [7.501, 6.134, 4.643], [4.862, 3.701, 9.398], [9.419, 5.895, 2.436], [3.936, 0.988, 9.584], [0.911, 7.225, 3.675]]}}, "run_times": ["melt and quench on the learned potential PET-MAD-S 1.6 (with VASP's single points, to correct its pressure), 6 runs (97 to 100 atoms): 5,752 to 6,289 s each on 4 vCPUs (AMD EPYC).", "r²SCAN+rVV10 relaxation in VASP, 6 runs (97 to 100 atoms): 186 to 2,782 s each on 16 vCPUs (AMD EPYC, Intel Xeon).", "r²SCAN response to a field in VASP, 4 runs (100 atoms): 625 to 1,537 s each on 16 vCPUs (AMD EPYC, Intel Xeon).", "r²SCAN response to a field in VASP (again, by damped steps, as the Born charges had missed their sum rule) (100 atoms): 1,757 s on 16 vCPUs (AMD EPYC).", "r²SCAN+rVV10 force constants in VASP, 4 runs (100 atoms): 413 to 682 s each on 16 vCPUs (AMD EPYC).", "r²SCAN+rVV10 elastic constants in VASP, 6 runs (97 to 100 atoms): 541 to 1,344 s each on 16 vCPUs (AMD EPYC, Intel Xeon).", "HSE06 levels in VASP, 4 runs (100 atoms): 74 to 182 s each on 16 vCPUs (AMD EPYC, Intel Xeon).", "r²SCAN optical spectrum in VASP, 4 runs (100 atoms): 329 to 672 s each on 16 vCPUs (AMD EPYC, Intel Xeon)."]}